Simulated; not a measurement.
{"series": "ZrCl3* → ZrCl2* + Cl*, on the clean faces of conductors", "what_changes": "the face", "about": "These values are gathered from the members' own records, and the series may have further members that aren't given here. A pair of members is compared in the methods that have both. The methods disagree on it if two put it in opposite orders, each by more than any stated margin, and it's otherwise too close to tell if one is within that margin. Signs are counted likewise. A percentage is null where the mean size is within the margin. Agreement between methods doesn't show that they're right.", "quantities": [{"quantity": "the reaction's energy, in eV", "methods_and_checks": ["Plane-wave PAW DFT. rev-vdW-DF2 made the structures and vibrations, from starts that learned potentials proposed, and r²SCAN+rVV10, optB88-vdW and RPBE are single points on those structures. optB88-vdW is close kin to rev-vdW-DF2, so their agreement shows little, and RPBE has no dispersion, so it binds large fragments too weakly. A star marks what is adsorbed. Each fragment is alone in its cell on a clean face, where a film that grows is crowded and rough. Energies are electronic, with no zero-point energy unless they say so. Against 9 binding energies of H, O and small molecules on Ru, Rh and Ir, derived from measurements, the mean absolute error was 0.33 eV (29% of the mean size) in rev-vdW-DF2, 0.49 (43%) in r²SCAN+rVV10, 0.33 (29%) in optB88-vdW and 0.29 (25%) in RPBE. In rev-vdW-DF2, all of them were too strong. RPBE's error is mostly that of NH₃ and two alkanes, which it binds too weakly or not at all. In rev-vdW-DF2, 7 differences between them of over 0.2 eV (0.61 on average) were 25% off, and 100% had the right sign. So rev-vdW-DF2 missed our pass mark (0.2 eV and 25%, with differences under 50% off and 85% right in sign). Trends between faces are barely tested. No measured case had a halogen, a precursor or a large ligand, or was on Mo or a compound. In all 26 whole reactions that were checked against tabulated enthalpies (of metal halides, carbonyls and RuO₄), all four methods put the way from the gaseous precursor to the film too far uphill, by a mean 1.6 to 1.9 eV a molecule (47% to 57% of the mean size). Their spread doesn't show this error, and how it's shared among the steps is unknown."], "members": [{"member": "D0₂₃-ZrAl₃(110)", "rev-vdW-DF2": -0.16, "r²SCAN+rVV10": -0.21, "optB88-vdW": -0.16, "RPBE": -0.35}, {"member": "ZrSi₂(021)", "rev-vdW-DF2": 0.0, "r²SCAN+rVV10": -0.05, "optB88-vdW": 0.07, "RPBE": -0.04}], "agreement": {"margin": 0.05, "all methods but RPBE": {"on_each_member's_sign": {"agree": 1, "disagree": 0, "too_close_to_tell": 1}, "on_each_pair's_order": {"agree": 1, "disagree": 0}}, "all methods": {"on_each_member's_sign": {"agree": 1, "disagree": 0, "too_close_to_tell": 1}, "on_each_pair's_order": {"agree": 1, "disagree": 0}}, "r²SCAN+rVV10 against rev-vdW-DF2": {"on_each_member's_sign": {"agree": 1, "disagree": 0, "too_close_to_tell": 1}, "on_each_pair's_order": {"agree": 1, "disagree": 0}, "mean_difference": -0.05, "mean_absolute_difference_as_percent_of_the_mean_size": 62.5, "mean_absolute_difference_in_changes_between_members_as_percent_of_their_mean_size": 0.0}, "optB88-vdW against rev-vdW-DF2": {"on_each_member's_sign": {"agree": 1, "disagree": 0, "too_close_to_tell": 1}, "on_each_pair's_order": {"agree": 1, "disagree": 0}, "mean_difference": 0.035, "mean_absolute_difference_as_percent_of_the_mean_size": 43.8, "mean_absolute_difference_in_changes_between_members_as_percent_of_their_mean_size": 43.8}, "RPBE against rev-vdW-DF2": {"on_each_member's_sign": {"agree": 1, "disagree": 0, "too_close_to_tell": 1}, "on_each_pair's_order": {"agree": 1, "disagree": 0}, "mean_difference": -0.115, "mean_absolute_difference_as_percent_of_the_mean_size": 143.8, "mean_absolute_difference_in_changes_between_members_as_percent_of_their_mean_size": 93.7}}}, {"quantity": "the barrier, as the rise from the reactants to the highest of them, the top and the products, in eV", "methods_and_checks": ["Plane-wave PAW DFT. rev-vdW-DF2 made the structures and vibrations, from starts that learned potentials proposed, and r²SCAN+rVV10, optB88-vdW and RPBE are single points on those structures. optB88-vdW is close kin to rev-vdW-DF2, so their agreement shows little, and RPBE has no dispersion, so it binds large fragments too weakly. A star marks what is adsorbed. Each fragment is alone in its cell on a clean face, where a film that grows is crowded and rough. Energies are electronic, with no zero-point energy unless they say so. Against 15 barriers of small molecules on Ru, Rh, Ir and NiAl, derived from measurements (three are those of functionals that match molecular beams, one of them RPBE), the mean absolute error was 0.41 eV (46% of the mean size) in rev-vdW-DF2, 0.50 (55%) in r²SCAN+rVV10, 0.35 (39%) in optB88-vdW and 0.16 (18%) in RPBE. On average rev-vdW-DF2 put the 7 from the gas 0.56 eV (77%) too low, the 5 splittings on the surface 0.29 eV (31%) too low and the 3 recombinations 0.28 eV (22%) too high. In rev-vdW-DF2, 29 differences between them of over 0.2 eV (0.87 on average) were 58% off, and 86% had the right sign. So rev-vdW-DF2 missed our pass mark (0.2 eV and 25%, with differences under 50% off and 85% right in sign). RPBE met it. Trends between faces are barely tested. No measured case had a halogen, a precursor or a large ligand, or was on Mo or a silicide. In all 26 whole reactions that were checked against tabulated enthalpies (of metal halides, carbonyls and RuO₄), all four methods put the way from the gaseous precursor to the film too far uphill, by a mean 1.6 to 1.9 eV a molecule (47% to 57% of the mean size). Their spread doesn't show this error, and how it's shared among the steps is unknown."], "members": [{"member": "D0₂₃-ZrAl₃(110)", "rev-vdW-DF2": 0.39, "r²SCAN+rVV10": 0.43, "optB88-vdW": 0.39, "RPBE": 0.36}, {"member": "ZrSi₂(021)", "rev-vdW-DF2": 0.9, "r²SCAN+rVV10": 1.02, "optB88-vdW": 0.94, "RPBE": 0.94}], "agreement": {"margin": 0.05, "all methods but RPBE": {"on_each_member's_sign": {"agree": 2, "disagree": 0}, "on_each_pair's_order": {"agree": 1, "disagree": 0}}, "all methods": {"on_each_member's_sign": {"agree": 2, "disagree": 0}, "on_each_pair's_order": {"agree": 1, "disagree": 0}}, "r²SCAN+rVV10 against rev-vdW-DF2": {"on_each_member's_sign": {"agree": 2, "disagree": 0}, "on_each_pair's_order": {"agree": 1, "disagree": 0}, "mean_difference": 0.08, "mean_absolute_difference_as_percent_of_the_mean_size": 12.4, "mean_absolute_difference_in_changes_between_members_as_percent_of_their_mean_size": 15.7}, "optB88-vdW against rev-vdW-DF2": {"on_each_member's_sign": {"agree": 2, "disagree": 0}, "on_each_pair's_order": {"agree": 1, "disagree": 0}, "mean_difference": 0.02, "mean_absolute_difference_as_percent_of_the_mean_size": 3.1, "mean_absolute_difference_in_changes_between_members_as_percent_of_their_mean_size": 7.8}, "RPBE against rev-vdW-DF2": {"on_each_member's_sign": {"agree": 2, "disagree": 0}, "on_each_pair's_order": {"agree": 1, "disagree": 0}, "mean_difference": 0.005, "mean_absolute_difference_as_percent_of_the_mean_size": 5.4, "mean_absolute_difference_in_changes_between_members_as_percent_of_their_mean_size": 13.7}}}]}